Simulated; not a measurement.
{"formula": "Mn2Pd3Au4", "space_group": "C2/m", "property": "relaxed structure and formation energy", "method": {"name": "r²SCAN", "program": "dft", "known_error": "On magnetic metals in our tests, it missed measured formation enthalpies by 0.08 eV per atom and volumes by 2% on average. Its competing phases and elements may have used any of our builds. Put on one zero, their energies agreed within 0.13 meV per atom in nine of ten, but about one magnetic run in fifty ended in another state."}, "notes": ["A learned potential took the relaxation's first steps, and DFT finished it. No distortion of lower symmetry was looked for, except any that an order of spins or orbitals brings, so the crystal may be unstable against one.", "The values with spin–orbit coupling rest on a further run, with no atom moved and the spins started along c. All the others leave it out.", "The hull is built from a list of measured and predicted phases of these elements, in the same method. Most of those were relaxed by a learned potential and then loosely by DFT, which in a few left the potential's cell as it was.", "In our tests the cohesive energies of 22 transition metals missed by 0.4 eV per atom on average, and a compound carries its elements' errors in proportion.", "The states at the Fermi level are averaged over about 0.1 eV.", "A label such as Pd1 counts that element's sites, in the structure's order.", "The formation energy is relative to antiferromagnetic δ-Mn (lower in r²SCAN than its usual form), fcc Pd (ferromagnetic in r²SCAN, unlike the real metal; the moments lower that metal by about 10 meV per Pd atom) and fcc Au.", "Our list of phases has no other structure of this formula, so none was compared.", "r²SCAN can give a metal moments that are too large, or that the real one lacks, and can choose the wrong order."], "values": {"formation_energy_eV_per_atom": -0.32, "energy_above_hull_meV_per_atom": 34, "cohesive_energy_eV_per_atom": 3.93, "band_gap_eV": 0.0, "states_at_fermi_level_per_eV_per_atom": 0.28, "unenhanced_sommerfeld_coefficient_mJ_per_K2_per_mol_of_atoms": 0.67, "density_g_per_cm3": 14.0, "volume_Å3_per_atom": 16.04, "magnetic_order": "antiferromagnetic", "kind_of_order_is_decided_in_this_method": true, "net_moment_μB_per_formula_unit": 0.0, "formation_energy_with_spin_orbit_eV_per_atom": -0.327, "band_gap_with_spin_orbit_eV": 0.0, "states_at_fermi_level_with_spin_orbit_per_eV_per_atom": 0.29, "dimensions_of_bonding": 3, "is_polar": false, "nearest_neighbours_Å": {"Mn–Pd": 2.73, "Mn–Au": 2.76}, "neighbours": {"Mn": "5 Pd (2 at 2.73, 2 at 2.79 and 1 at 2.83 Å), 5 Au at 2.76 to 2.83 Å and 2 Mn at 2.92 Å [cuboctahedron]", "Pd1": "4 Mn at 2.79 Å, 6 Au at 2.80 Å and 2 Pd at 2.81 Å [cuboctahedron]", "Pd2": "3 Mn (2 at 2.73 and 1 at 2.83 Å), 7 Au at 2.79 to 2.99 Å and 2 Pd at 2.81 and 3.02 Å [cuboctahedron]", "Au1": "3 Mn (2 at 2.77 and 1 at 2.80 Å), 4 Pd (2 at 2.79, 1 at 2.80 and 1 at 2.99 Å) and 5 Au (2 at 2.86, 1 at 2.91 and 2 at 2.94 Å) [cuboctahedron]", "Au2": "2 Mn at 2.76 and 2.83 Å, 6 Pd (2 at 2.80, 2 at 2.84 and 2 at 2.89 Å) and 4 Au (1 at 2.85, 2 at 2.86 and 1 at 2.91 Å) [cuboctahedron]"}, "lowest_mixture_of_other_formulas": [{"formula": "Mn2Pd3Au3", "space_group": "Cmmm", "share_of_atoms": 0.667, "formation_energy_eV_per_atom": -0.396, "structure_is_from": "our own calculations"}, {"formula": "MnPd2Au5", "space_group": "Pbam", "share_of_atoms": 0.222, "formation_energy_eV_per_atom": -0.232, "structure_is_from": "OQMD"}, {"formula": "MnPdAu2", "space_group": "I-4m2", "share_of_atoms": 0.111, "formation_energy_eV_per_atom": -0.345, "structure_is_from": "OQMD"}], "energy_above_that_mixture_meV_per_atom": 34}, "structure": {"cell": {"a": 12.168, "b": 3.951, "c": 6.347, "beta": 108.86}, "sites": [["Mn", "4i", 0.3394, 0, 0.005], ["Pd", "2a", 0, 0, 0], ["Pd", "4i", 0.116, 0, 0.6826], ["Au", "4i", 0.2218, 0, 0.3186], ["Au", "4i", 0.4461, 0, 0.6689]], "relaxed_in": "r²SCAN", "before_relaxation": {"source": "a calculated one from the Alexandria database", "space_group": "C2/m", "cell": {"a": 12.281, "b": 4.001, "c": 6.348, "beta": 108.76}, "sites": [["Mn", "4i", 0.3418, 0, 0.0045], ["Pd", "2a", 0, 0, 0], ["Pd", "4i", 0.118, 0, 0.6859], ["Au", "4i", 0.2212, 0, 0.3159], ["Au", "4i", 0.4459, 0, 0.6678]]}}, "notes_on_the_results": {"notes": ["Its electrons could fill whole bands, but these overlap the next by at least 1.17 eV."]}, "run_times": {"relaxation_and_ground_state": ["The learned potential PET-OMat, first guess at the structure, which DFT may not use (9 atoms): 11 s on 4 vCPUs (AMD EPYC).", "r²SCAN single point, 3 runs (9 atoms, spin-polarised): from 18 s (72 k-points) to 60 s (225 k-points, light settings) on 4 vCPUs (Intel Xeon), summing to 2.0 min.", "r²SCAN single point, 17 runs (spin-polarised): from 11 s (9 atoms, 240 k-points, light settings) to 78 s (18 atoms, 144 k-points, light settings) on 16 vCPUs, summing to 8.5 min.", "r²SCAN relaxation, 3 runs (spin-polarised): from 22 s (9 atoms, 270 k-points, 5 steps) to 50 s (9 atoms, 640 k-points, 4 steps) on 16 vCPUs (Intel Xeon), summing to 1.9 min.", "r²SCAN single point with band energies (18 atoms, 320 k-points, bands at 239 k-points, spin-polarised): 2.1 min on 16 vCPUs (Intel Xeon).", "r²SCAN single point with density of states (18 atoms, 81 k-points, 648-point k-mesh for the density of states, spin-polarised): 31 s on 16 vCPUs (AMD EPYC).", "r²SCAN+SOC single point with density of states (18 atoms, 81 k-points, 648-point k-mesh for the density of states): 4.1 min on 16 vCPUs (Intel Xeon).", "Together these used 4.7 vCPU-hours."]}}